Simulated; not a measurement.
{"formula": "TeSe4", "space_group": "Cc", "property": "Seebeck coefficient against doping and temperature", "of": {"carriers": "holes"}, "method": {"name": "Boltzmann equation at a constant relaxation time, on HSE06's bands with spin–orbit coupling, as our own script fitted them to its levels and r²SCAN's", "program": "The DFT code and BoltzTraP2 26.3.1", "known_error": "In our tests on 16 doped crystals with gaps under 1 eV in r²SCAN, it missed 66 measured coefficients by 20 μV/K in the median, and nine in ten by under 70. Our checks add no k-points between the lines that a note describes, so a value can occasionally be off by several times what they show, above all where many bands cross near an edge, as in a supercell."}, "notes": ["Each mass is that of one parabolic band with as many holes and the same conductivity or Seebeck coefficient. Those are of the holes alone, and count the undoped crystal's own among them.", "While one sign of carrier conducts, the coefficient depends on how the relaxation time changes with energy, and not on its length. The second set of values has scattering in proportion to the density of states, which in doped crystals missed measurements by more, nearly always falling short, and sometimes had the wrong sign.", "The highest power factor is sought among the dopings of 10¹⁷ to 10²¹ per cm³ that give the coefficient the carriers' own sign, and leave the Fermi level within 0.5 eV of the gap.", "Doping only moves the Fermi level in the static crystal's bands, which is crude at 10²¹ per cm³. Phonon drag and polarons are left out, and whether the crystal can be so doped or so heated isn't calculated.", "The remaining notes are on the crystal's structure and ground state.", "Without spin–orbit coupling, a narrow gap in r²SCAN+rVV10 of a compound of Sb, Te, Hg or Tl can be too wide as well as too narrow."], "caution": "Some of these results are doubtful; see the notes after them.", "structure": {"cell": {"a": 14.878, "b": 4.822, "c": 10.174, "beta": 118.16}, "sites": [["Te", "4a", 0, 0.2116, 0], ["Se", "4a", 0.0762, 0.4433, 0.7494], ["Se", "4a", 0.1505, 0.1501, 0.6499], ["Se", "4a", 0.3561, 0.4734, 0.5494], ["Se", "4a", 0.3942, 0.305, 0.7836]], "relaxed_in": "r²SCAN+rVV10", "starting_structure": "a calculated one from the Alexandria database"}, "values": {"net_doping_per_cm3": [1e+18, 1e+19, 1e+20, 1e+21], "seebeck_coefficient_microvolt_per_K": {"300 K": [553, 355, 163, 26], "600 K": [618, 420, 223, 53], "900 K": [571, 456, 260, 77]}, "seebeck_coefficient_with_scattering_by_density_of_states_microvolt_per_K": {"300 K": [525, 329, 146, 10], "600 K": [596, 398, 202, 21], "900 K": [590, 430, 232, 37]}, "seebeck_coefficient_by_axis_microvolt_per_K": {"best conducting": {"300 K": [552, 354, 161, 24], "600 K": [616, 417, 220, 47], "900 K": [585, 451, 254, 66]}, "second": {"300 K": [558, 361, 170, 31], "600 K": [627, 429, 232, 58], "900 K": [591, 465, 269, 82]}, "third": {"300 K": [null, null, null, null], "600 K": [null, null, null, 194], "900 K": [5, 556, 384, 245]}}, "conductivity_over_relaxation_time_1e18_per_ohm_m_s": {"300 K": [0.038, 0.38, 3.7, 27], "600 K": [0.035, 0.35, 3.4, 25], "900 K": [0.036, 0.31, 3.0, 22]}, "conductivity_over_relaxation_time_by_axis_1e18_per_ohm_m_s": {"best conducting": {"300 K": [0.089, 0.88, 8.6, 58], "600 K": [0.079, 0.79, 7.7, 54], "900 K": [0.079, 0.69, 6.7, 48]}, "second": {"300 K": [0.025, 0.24, 2.4, 21], "600 K": [0.024, 0.24, 2.3, 20], "900 K": [0.025, 0.22, 2.2, 18]}, "third": {"300 K": [null, null, null, null], "600 K": [null, null, null, 1.6], "900 K": [0.0029, 0.015, 0.15, 2.4]}}, "undoped_seebeck_coefficient_microvolt_per_K": {"600 K": 274, "900 K": 207}, "undoped_seebeck_coefficient_with_scattering_by_density_of_states_microvolt_per_K": {"600 K": 624, "900 K": 457}, "undoped_seebeck_coefficient_by_axis_microvolt_per_K": {"best conducting": {"600 K": 414, "900 K": 305}, "second": {"600 K": 350, "900 K": 272}, "third": {"600 K": -958, "900 K": -644}}, "undoped_conductivity_over_relaxation_time_1e18_per_ohm_m_s": {"600 K": 0.0003, "900 K": 0.016}, "undoped_conductivity_over_relaxation_time_by_axis_1e18_per_ohm_m_s": {"best conducting": {"600 K": 0.00062, "900 K": 0.033}, "second": {"600 K": 0.00019, "900 K": 0.011}, "third": {"600 K": 8.2e-05, "900 K": 0.0046}}, "undoped_carriers_of_each_sign_per_cm3": {"600 K": 5500000000000000.0, "900 K": 3.5e+17}, "fermi_level_below_the_valence_band_top_eV": {"300 K": [-0.1, -0.04, 0.03, 0.24], "600 K": [-0.26, -0.14, -0.01, 0.23], "900 K": [-0.42, -0.25, -0.06, 0.21]}, "conductivity_mass_in_electron_masses": {"300 K": [0.74, 0.74, 0.76, 1.1], "600 K": [0.81, 0.82, 0.83, 1.1], "900 K": [0.92, 0.92, 0.94, 1.3]}, "seebeck_mass_in_electron_masses": {"300 K": [1.6, 1.6, 1.5, 0.87], "600 K": [1.3, 1.3, 1.3, 0.89], "900 K": [1.2, 1.2, 1.1, 0.89]}, "highest_power_factor_over_relaxation_time_1e10_W_per_m_K2_s": {"300 K": 9.8, "600 K": 18, "900 K": 24}, "doping_at_that_power_factor_per_cm3": {"300 K": 1e+20, "600 K": 2e+20, "900 K": 3e+20}, "seebeck_coefficient_at_that_power_factor_microvolt_per_K": {"300 K": 166, "600 K": 175, "900 K": 179}, "gap_of_these_bands_eV": 1.09}, "ground_state": {"method": "r²SCAN+rVV10", "program": "dft", "energy_above_hull_meV_per_atom": 117, "magnetic_order": "none"}, "notes_on_the_results": {"notes": ["The bands are r²SCAN's, corrected by a fit to HSE06's own levels at 37 k-points. Near the edges the fit misses a point that is left out of it by about 6 meV, on average.", "The bands have a gap of 1.09 eV, against a gap of 0.73 eV in r²SCAN with spin–orbit coupling.", "Within 0.3 eV of their top, the valence bands have maxima at a point near k = (1, 0.43, 0) (2 valleys, in one spin–orbit branch). Here k is in the reciprocal axes of the conventional cell. Valleys with a barrier of under 15 meV between them count as one. Where the coupling parts the spins, a valley that is named for a point may lie beside it. Where two bands cross, the interpolation can make the crossing look like a valley.", "The sums count the calculated bands' states within 1.2 eV of the band edges, with BoltzTraP2's limit on the Fermi function's argument (fd._FD_XMAX) set to 60. For the second set, our script finds the mean squared velocity at each energy in bins of 0.005 meV, on up to eight randomly shifted k-meshes.", "BoltzTraP2 interpolated the bands from 1,357 k-points that symmetry leaves distinct, and misses further points near the edges by about 1 meV. The crystal's lattice planes lie up to 9.0 Å apart, so each k-point near a band edge was put on a line of 12 across the zone, at right angles to those planes. As a check, the sums were repeated with lines of half as many, and with a Fourier series that is smoother from one line to the next, each time with other random shifts. That changes the given tables of Seebeck coefficients and conductivities by 3% or less, with a coefficient's size taken as at least 86 μV/K and at most 500. The values along an axis are null wherever it conducts under 2% as well as the best, since the fit's errors of a few meV can exceed the bands' own dispersion along it.", "The undoped crystal's own electrons and holes change the coefficient by 10 μV/K or more up to 10¹⁸ per cm³ at 900 K, and the second set's often at heavier doping and lower temperature too. Those values hang on the gap, and on giving electrons and holes the same relaxation time.", "The undoped values hang on the gap, and the coefficient above all on the assumption that electrons and holes have the same relaxation time. At 600 K they hold only for a perfect crystal, since a real one's defects can outnumber so few carriers. At 300 K so few carriers cross the gap that they aren't given.", "The values without an axis are for grains of all orientations side by side. In so low a symmetry the axes are the conductivity's principal ones, which are found anew at each doping and temperature. It can conduct under 5% as well along the third as it does at best, so the coefficient there is of little use, and a few carriers of the other sign can set it."]}, "run_times": {"this_property": ["r²SCAN single point, 2 runs (10 atoms): 11 s (36 k-points) and 24 s (120 k-points) on 4 vCPUs (AMD EPYC).", "r²SCAN single point with band energies, 2 runs (10 atoms, 81 k-points): 11 s (bands at 51 k-points) and 23 s (bands at 113 k-points) on 16 vCPUs (AMD EPYC).", "r²SCAN+SOC single point with band energies, 20 runs (10 atoms, 60 k-points): from 25 s (bands at 25 k-points) to 4.8 min (bands at 87 k-points) on 16 vCPUs, summing to 31 min.", "Gaussian-process model of a hybrid's correction to the bands, 3 runs: 4 s each on 4 vCPUs (AMD EPYC), summing to 12 s.", "HSE06+SOC single point with band energies, 3 runs (10 atoms, 16 k-points, light settings): from 1.7 min to 2.8 min (both of those: bands at 9 k-points) on 32 vCPUs (AMD EPYC), summing to 7.3 min.", "BoltzTraP2, band interpolation and Boltzmann transport, 3 runs (10 atoms, 16 bands): from 15 s (1,150 irreducible k-points) to 19 s (1,357 irreducible k-points) on 4 vCPUs (AMD EPYC), summing to 52 s.", "BoltzTraP2, band interpolation and search for valleys (10 atoms, 16 bands, 491 irreducible k-points): 4 s on 4 vCPUs (AMD EPYC).", "Together these used 12 vCPU-hours."]}}